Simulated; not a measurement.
{"formula": "K3Tl3CaBr8", "space_group": "R-3m", "property": "orbital make-up of the electronic states", "method": {"name": "r²SCAN+rVV10, with Löwdin's projections of the states", "program": "our DFT code", "known_error": "In our tests on 61 crystals, our DFT code and VASP agreed within 0.05 eV on a centre and 1 point on a share nine times in ten, but another choice of orbitals often changes a share by 10 to 60% of itself, and typically moves a centre by 0.1 eV, or by 0.3 for an early metal's d and 0.7 for a metal's p."}, "notes": ["Our DFT code projects the states on free atoms' orbitals, made orthogonal by Löwdin's method, and our own script averages over energy, so counts and shares are approximate.", "A shell's centre is the mean energy of the middle 80% of its filled states, over all its element's atoms, and its marks are the means around their 10% and 90% points. Its count includes its share of the bonds, so a formally empty shell has one too.", "Energies are from the valence-band top, and states are counted down to −17 eV. A shell may have gaps between its marks, so its centre is a mean and needn't be a level. Weight in a distant band can pull a mark far out, and the centre too.", "The shares of the highest filled and the lowest empty state are means over any states that are degenerate with them. Those within 0.3 eV can differ, since a flatter band nearby can outweigh that state.", "The rest of the states lies in shells that aren't named, such as most elements' outer s, or in no orbital, as between the atoms. Most metals' empty p shells aren't projected on, so their neighbours' counts and shares take in part of that weight.", "The empty d shell of Ca is projected on for the shares, and not for the counts.", "The d shell of Ca is wide enough to take in part of the neighbours' states, so its weight in the filled states can be too high.", "These states are calculated without spin–orbit coupling, which would split Br 4p and Tl 6p.", "The remaining notes are on the crystal's structure and ground state.", "Without spin–orbit coupling, the gap in r²SCAN+rVV10 of a halide of Tl or Pb is typically about 10% too narrow.", "With spin–orbit coupling a gap in r²SCAN+rVV10 is usually too narrow, so it needn't be nearer the real one than the gap without."], "values": {"filled_shells": {"K 3p": {"electrons_per_atom": 6.0, "centre_eV": -12.27, "lower_mark_eV": -12.4, "upper_mark_eV": -12.2}, "Tl 6s": {"electrons_per_atom": 2.0, "centre_eV": -3.34, "lower_mark_eV": -4.3, "upper_mark_eV": -0.3}, "Tl 6p": {"electrons_per_atom": 0.8, "centre_eV": null, "lower_mark_eV": null, "upper_mark_eV": -1.4}, "Br 4p": {"electrons_per_atom": 5.6, "centre_eV": -1.5, "lower_mark_eV": -2.5, "upper_mark_eV": -0.7}}, "shares_within_0.3_eV_of_the_valence_band_top_percent": {"Br 4p": 72, "Tl 6s": 26, "the rest": 2}, "shares_within_0.3_eV_of_the_conduction_band_bottom_percent": {"Tl 6p": 70, "Br 4p": 6, "the rest": 23}, "shares_of_the_highest_filled_state_percent": {"Br 4p": 75, "Tl 6s": 24, "the rest": 1}, "shares_of_the_lowest_empty_state_percent": {"Tl 6p": 61, "Br 4p": 1, "the rest": 38}}, "structure": {"cell": {"a": 9.211, "c": 22.836}, "sites": [["K", "9d", 0.5, 0, 0.5], ["Tl", "9e", 0.5, 0, 0], ["Ca", "3b", 0, 0, 0.5], ["Br", "6c", 0, 0, 0.2474], ["Br", "18h", 0.1496, 0.8504, 0.573]], "relaxed_in": "r²SCAN+rVV10", "starting_structure": "a calculated one from the Alexandria database"}, "ground_state": {"method": "r²SCAN+rVV10", "program": "our DFT code", "energy_above_hull_meV_per_atom": 30, "magnetic_order": "none"}, "notes_on_the_results": {"notes": ["Part of Tl 6p lies far down, among the s bands, which pull its lower mark down to −13.7 eV, and can pull its centre too, which comes out at −3.71 eV, so neither is given as a value.", "The highest energy at which K 3p holds most of the states is −12.14 eV, and the next band begins 2.30 eV above that."]}, "run_times": {"this_property": ["Our DFT code, r²SCAN+rVV10 single point with density of states, 2 runs (15 atoms, 4×4×4 k-mesh, 8×8×8 k-mesh for the density of states): 39 to 47 s each on 16 vCPUs (Intel Xeon).", "Of these, the runs added for the analysis of the shells (methods run: r²SCAN+rVV10) used 13 vCPU-minutes.", "Of these, the runs added for the analysis of the band edges (methods run: r²SCAN+rVV10) used 10 vCPU-minutes.", "A calculation may also rest on runs that weren't added for it."]}}